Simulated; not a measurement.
{"formula": "AgVO2(SeO3)", "space_group": "Pbcm", "property": "large polarons", "method": {"name": "r²SCAN, by Fröhlich's model and Feynman's solution of it, from the band masses, the Born charges and the vibrations at Γ", "program": "dft", "known_error": "In our tests on six simple semiconductors and halides, the electrons' coupling lay within 20% of the value that follows from measurements in five (listed by Devreese, arXiv:cond-mat/0004497) and was half of it in CuCl (whose measured phonon we took from memory), and holes, edges of d or f bands and compounds of Pb, Bi or Po weren't tested."}, "notes": ["Spin–orbit coupling is left out. Where an edge is made of the levels of Se, other than s levels, it can change that carrier's mass severalfold, and the other values change with the mass.", "Masses are in electron masses, at the polar phonons' energy from each band edge, and α is the Fröhlich coupling. The model leaves out short-range forces, which can trap a carrier whatever its α.", "Here k is in the reciprocal vectors of the cell that is given.", "The remaining notes are on the crystal's structure and ground state.", "r²SCAN puts Cu's and Ag's filled d levels too high, so such a compound's gap is typically 0.8 to 1.5 eV too narrow, and can close."], "caution": "Some of these results are doubtful; see the notes after them.", "structure": {"cell": {"a": 4.145, "b": 20.187, "c": 5.22}, "sites": [["Ag", "4d", 0.1274, 0.0171, 0.25], ["V", "4d", 0.0517, 0.6927, 0.25], ["Se", "4d", 0.3077, 0.3791, 0.25], ["O", "4c", 0.0403, 0.25, 0], ["O", "4d", 0.3882, 0.4607, 0.25], ["O", "4d", 0.4358, 0.6876, 0.25], ["O", "8e", 0.0384, 0.1196, 0.0046]], "relaxed_in": "r²SCAN", "starting_structure": "a calculated one from the Materials Project"}, "values": {"electron_frohlich_coupling": null, "electron_polaron_binding_meV": null, "electron_polaron_mass_m_e": null, "hole_frohlich_coupling": null, "hole_polaron_binding_meV": null, "hole_polaron_mass_m_e": null, "mean_longitudinal_polar_phonon_meV": null}, "ground_state": {"method": "r²SCAN", "program": "dft", "energy_above_hull_meV_per_atom": 0, "magnetic_order": "none"}, "notes_on_the_results": {"notes": ["A vibration at Γ is imaginary, at 187i cm⁻¹, so the crystal would distort. That vibration's kinetic energy is 66% O and 34% V.", "ε∞ is 5.33. What follows is for the undistorted crystal, and leaves out any vibration that stays imaginary with the long wave's own field. By the others, 1/ε∞ − 1/ε₀, as a mean over directions, is 0.328, which is over 1/ε∞, as it can be only in an unstable crystal. The longitudinal polar modes that screen most lie between 2 and 96 meV. One mean stands for them only roughly. Of all this, only ε∞ counts as a value.", "Electrons, at Γ: the conductivity mass is 1.1, and α uses ⟨√m⟩² = 1.9. Summed over the polar modes, α is 15.76, and with a mean phonon of 14 meV the length √(ħ/2mω) is 12.0 Å. The polaron is bound by 418 meV, and its mass is 39000. With the band's anisotropy, the coupling is taken to add to the polaron's mass as α = 36.92 would in a round band. By direction and band, the masses run from about 0.39 to 15 or more, so one mass stands for them only roughly. The polaron's binding and mass are unsure, since so strongly coupled a carrier may well trap itself and hop, which a large polaron's model doesn't describe. At 0.76 Å⁻¹ from this edge the band is still within 0.02 eV of it, where even the heaviest fitted mass would put it 0.15 eV away. So the band is flatter along that way than the model takes it to be, or has another valley there, and these carriers' values are rough. None of these numbers for the electrons counts as a value, since the crystal would distort.", "Holes, at a point near k = (0, 0, 0.14): the conductivity mass is 0.87, and α uses ⟨√m⟩² = 5.3, over 2 bands. Summed over the polar modes, α is 28.12, and with a mean phonon of 15 meV the length √(ħ/2mω) is 6.9 Å. The polaron is bound by 1290 meV, and its mass is 930. With the band's anisotropy, the coupling is taken to add to the polaron's mass as α = 16.01 would in a round band. The bands' mixing, which is left out, would make the polaron heavier. By direction and band, the masses run from about 1.1 to 59 or more, so one mass stands for them only roughly. The polaron's binding and mass are unsure, since so strongly coupled a carrier may well trap itself and hop, which a large polaron's model doesn't describe. None of these numbers for the holes counts as a value, since the crystal would distort, and since in some directions their band turns back short of the energy at which its mass is fitted, which can make the conductivity mass several times too light.", "With so narrow a calculated gap, ε∞ and a light band's mass can be far off, and the polarons' values with them."]}, "run_times": {"this_property": ["r²SCAN DFPT Γ-point phonons, permittivity and Born charges with their ground state (32 atoms, 96 k-points, further k-points of its own for the field's response): 6.6 min on 16 vCPUs (AMD EPYC).", "r²SCAN single point with band energies, 2 runs (32 atoms, 48 k-points): 24 s (bands at 56 k-points) and 34 s (bands at 106 k-points) on 16 vCPUs (AMD EPYC).", "r²SCAN single point with band energies (32 atoms, 48 k-points, bands at 1 k-point): 36 s on 4 vCPUs (AMD EPYC).", "Together these used 2.1 vCPU-hours."]}}